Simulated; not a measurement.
{"formula": "InSb2Te4", "space_group": "R-3m", "property": "vacancy", "of": {"defect": "In vacancy", "charge": 0}, "method": {"name": "r²SCAN+rVV10 supercell, relaxed in a fixed cell", "program": "dft", "known_error": "In 25 pure metals the vacancy's energy was 0.3 eV from the measured one on average and up to 1.1 eV off; no alloy or metallic compound was checked, and of magnetic compounds only two oxides, whose O vacancies were 0.3 and 0.9 eV too high."}, "notes": ["It is in a supercell of 49 atoms that repeats every 11.4 Å.", "Its cell was run without spin, so no moment was looked for.", "In the compound the chemical potential of In is at most its element's, and wherever it is lower, the vacancy costs less by as much.", "The values leave out spin–orbit coupling."], "structure": {"cell": {"a": 4.291, "c": 41.81}, "sites": [["In", "3a", 0, 0, 0], ["Sb", "6c", 0, 0, 0.4243], ["Te", "6c", 0, 0, 0.1317], ["Te", "6c", 0, 0, 0.2898]], "relaxed_in": "r²SCAN+rVV10", "starting_structure": "a calculated one from the Alexandria database"}, "values": {"formation_energy_with_its_atom_put_in_its_element_eV": 0.32, "the_same_with_no_atom_moved_eV": 0.66, "element_as": "fcc In (space group Fm-3m)", "change_of_net_moment_muB": null}, "ground_state": {"method": "r²SCAN+rVV10", "program": "dft", "energy_above_hull_meV_per_atom": 37, "magnetic_order": "none"}, "notes_on_the_results": {"notes": ["Relaxing moves the nearest atoms: 6 Te by 0.05 Å inwards.", "A learned potential (PET-OMat) gave DFT its first guess, and found no other low minimum by pushing the atoms around this vacancy."]}, "run_times": {"this_property": ["The learned potential PET-OMat, relaxations of a supercell with a vacancy (48 atoms, 1 defect position): 24 s on 16 vCPUs (Intel Xeon).", "r²SCAN+rVV10 relaxation in a fixed cell, 2 runs (12 k-points, 6 steps): 60 s (48 atoms) and 75 s (49 atoms) on 16 vCPUs (Intel Xeon).", "r²SCAN+rVV10 single point (7 atoms, 700 k-points): 21 s on 16 vCPUs (AMD EPYC).", "r²SCAN+rVV10 single point (7 atoms, 84 k-points): 20 s on 4 vCPUs (Intel Xeon).", "r²SCAN+rVV10 single point, 2 runs (48 atoms): 24 s (12 k-points) and 3.3 min (100 k-points) on 16 vCPUs.", "Together these used 1.8 vCPU-hours.", "Its runs, timed or not, include those on the perfect crystal, but not any shared ones behind its element's energy."]}}